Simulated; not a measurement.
{"formula": "Na2CaF4", "space_group": "I4_1/amd", "property": "Bader charges", "method": {"name": "r²SCAN, with Bader's analysis of the density", "program": "our DFT code", "known_error": "In our tests on over 100 crystals, our DFT code's and VASP's mean charges of an element differed by 0.01 e in the median, and by about 0.3 e at most, in perchlorates, where our DFT code's match a calculation with all the electrons."}, "notes": ["A Bader charge is not an oxidation state: in a salt it's usually smaller, and in an alloy it also counts how the atoms share the space.", "Our own script averages the atoms' charges, and gives any maximum of the density on a bond between two like atoms of a non-metal or metalloid to those atoms.", "The remaining notes are on the crystal's structure and ground state.", "The gap of a halide in r²SCAN is typically 25 to 35% too narrow, by our tests."], "structure": {"origin_choice": 2, "cell": {"a": 7.134, "c": 7.055}, "sites": [["Na", "8c", 0, 0, 0], ["Ca", "4b", 0, 0.25, 0.375], ["F", "16h", 0, 0.0615, 0.6857]], "relaxed_in": "r²SCAN", "starting_structure": "a calculated one from the Alexandria database"}, "values": {"mean_charges_e": {"Na": 0.89, "Ca": 1.68, "F": -0.87}, "mean_basin_volumes_Å3": {"Na": 7.8, "Ca": 11.5, "F": 15.7}}, "ground_state": {"method": "r²SCAN", "program": "our DFT code", "energy_above_hull_meV_per_atom": 49, "magnetic_order": "none"}, "run_times": {"this_property": ["Our DFT code, r²SCAN single point with Bader charges (14 atoms, 6×6×6 k-mesh): 14 s on 4 vCPUs (Intel Xeon)."]}}